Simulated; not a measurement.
{"material": "amorphous Zr₇₇Al₂₃ oxide", "nominal_atomic_percent": {"Al": 7.97, "O": 65.34, "Zr": 26.69}, "how_its_cells_were_made": "The learned potential PET-MAD-S 1.6 cooled 6 melts of about 100 atoms (starting temperature 3200 to 3900 K) at 70 to 85 K/ps, with its pressure corrected to DFT's, to 45% of their starting temperature, and then to 300 K in a few ps. VASP, in r²SCAN+rVV10 without spin, then relaxed each glass's atoms and volume at 0 K. Springs kept the hot anions from pairing. So fast a quench leaves more disorder than a real glass has, and the composition may really crystallise or unmix.", "cell": "Number 3 of 6. One cell's values scatter about the glass's.", "atoms_in_the_cell": {"Al": 8, "O": 66, "Zr": 27}, "structure": {"method": "A learned potential's quench, last relaxed in r²SCAN+rVV10 by our DFT code.", "cubic_cell_side_angstrom": 10.78, "positions_angstrom": {"Al": [[5.91, 8.36, 9.5], [6.3, 3.94, 1.16], [4.12, 10.18, 9.45], [7.22, 3.35, 4.4], [2.91, 7.02, 9.23], [5.83, 0.36, 4.74], [5.01, 6.31, 7.22], [2.25, 7.55, 6.3]], "O": [[5.85, 2.22, 8.26], [4.04, 6.04, 10.29], [6.41, 7.97, 0.36], [4.11, 8.43, 9.91], [10.77, 6.14, 3.87], [0.19, 10.4, 8.92], [1.24, 6.01, 6.1], [8.58, 0.93, 9.07], [9.47, 5.88, 9.62], [8.26, 3.55, 8.15], [8.56, 4.28, 4.94], [10.73, 3.81, 6.73], [1.4, 7.7, 9.9], [6.44, 7.25, 8.25], [5.26, 8.24, 2.75], [6.99, 9.76, 5.45], [10.31, 9.73, 4.83], [1.14, 8.93, 3.07], [3.87, 5.08, 6.33], [3.3, 7.19, 4.79], [3.38, 0.1, 8.0], [1.68, 0.79, 4.32], [9.25, 8.42, 10.29], [2.16, 9.33, 5.74], [4.3, 10.24, 4.56], [7.6, 10.54, 0.59], [9.44, 0.75, 6.52], [1.73, 4.64, 0.61], [2.79, 2.79, 5.7], [7.06, 2.42, 0.35], [9.12, 8.89, 7.48], [9.48, 1.41, 3.49], [4.7, 3.54, 0.49], [6.6, 0.15, 3.03], [8.26, 7.38, 2.28], [3.98, 2.0, 2.84], [0.82, 8.09, 7.36], [4.85, 0.58, 10.62], [0.77, 3.69, 2.87], [2.98, 4.79, 3.54], [5.92, 6.79, 5.74], [9.72, 1.43, 0.9], [7.18, 1.67, 4.96], [7.18, 5.21, 0.11], [2.48, 10.43, 10.33], [2.88, 7.21, 1.89], [1.18, 0.99, 7.02], [8.85, 7.37, 5.01], [0.21, 10.03, 1.02], [5.69, 4.84, 8.01], [3.15, 3.02, 8.24], [5.93, 9.97, 8.87], [2.16, 5.39, 8.71], [7.14, 3.25, 2.64], [3.57, 7.36, 7.57], [8.78, 6.29, 7.3], [8.91, 9.77, 2.86], [1.46, 1.53, 1.96], [5.49, 5.41, 2.38], [2.36, 2.26, 10.62], [0.2, 2.47, 9.39], [5.71, 3.98, 5.04], [9.82, 4.44, 1.19], [3.18, 9.94, 1.88], [0.09, 7.11, 1.52], [4.88, 1.32, 5.93]], "Zr": [[4.67, 5.62, 4.36], [8.58, 0.17, 4.83], [3.26, 4.1, 10.07], [1.79, 1.04, 9.0], [6.62, 1.11, 9.59], [7.93, 1.46, 1.92], [0.17, 9.95, 6.77], [10.18, 7.56, 8.72], [9.98, 7.98, 3.37], [9.53, 10.45, 10.39], [9.87, 5.48, 5.63], [7.56, 7.97, 6.4], [9.06, 6.17, 0.77], [2.36, 2.73, 3.69], [4.84, 3.16, 6.84], [1.71, 8.75, 0.82], [0.39, 2.98, 0.8], [3.23, 8.86, 3.65], [3.46, 1.06, 1.18], [1.92, 4.36, 6.99], [1.37, 5.58, 2.41], [0.28, 0.17, 2.93], [3.01, 0.49, 5.96], [7.06, 9.08, 2.04], [9.72, 2.29, 7.82], [4.84, 6.86, 1.2], [7.56, 5.22, 8.78]]}}, "density": {"method": "The volume that VASP's r²SCAN+rVV10 gave after the learned potential's quench.", "known_error": "It was 4% from the measured density (root mean square) in 45 oxide glasses and dense films.", "g_per_cm3": 4.95}, "thermal_conductivity": {"method": "Calculated by the harmonic theory of Allen and Feldman, in r²SCAN+rVV10 without spin, by our plane-wave PAW DFT code. That relaxed the cell's atoms again at its volume, to 0.003 eV/Å, and found its force constants by perturbation theory, at 500 eV and Γ. They were interpolated to 4×4×4 wavevectors, with the long-ranged forces of the Born charges. A mode's diffusivity sums its couplings to the others by the heat flux, and we gave that sum's delta function a Gaussian's standard deviation of 1.2 meV, which is four spacings of the lower half of the modes. The modes have Bose–Einstein statistics, and the structure is frozen at every temperature. Anharmonicity, the long free paths of sound waves, any electrons' heat and a film's interfaces are left out.", "known_error": "It usually reads low, and it failed its check on films. For about 55 bulk oxide glasses at room temperature, it gave a median 0.8 of the measured value, and 0.65 to 1.1 for eight in ten. About a quarter of those were measured as diffusivities, which we multiplied by our own heat capacities. For 19 oxide and nitride films the median was 0.8 too, but that range was 0.5 to 1.6, and it predicted the changes between one laboratory's films no better than assuming none. In–Zn and In–Ga–Zn oxides read 0.45 to 0.75, and no oxide of Hf or Zr could be checked. Other temperatures are nearly unchecked, and the cold values can be much lower still, as Si₃N₄'s was at 100 K.", "at_300_k_w_per_m_k": 1.02, "along_x_y_and_z_at_300_k_w_per_m_k": [1.01, 1.02, 1.03], "by_temperature_w_per_m_k": {"100 K": 0.474, "150 K": 0.685, "200 K": 0.837, "250 K": 0.945, "300 K": 1.02, "400 K": 1.12, "500 K": 1.17, "600 K": 1.2}}, "dielectric_response": {"method": "Perturbation theory in r²SCAN+rVV10 by our DFT code, on a shifted 2×2×2 mesh, with the ions' part from the harmonic modes at Γ. One soft mode can dominate that part in a cell.", "known_error": "These weren't themselves checked against measurements. In 356 oxide cells both constants were a median 2% above those of a method in VASP, whose static constant erred by about 25% against measured oxides. That one was 1.6 to 1.8 times too high for five of nine films with much La or Zr, and only 0.4 to 0.6 of the four highest measured constants, those of Nb₂O₅, SrTa₂O₆, LaLuO₃ and a bismuth borate.", "electronic_dielectric_constant": 4.22, "static_dielectric_constant": 18.7, "mean_born_charges_e": {"Al": 3.12, "O": -2.43, "Zr": 5.02}}, "run_times": ["r²SCAN+rVV10 relaxation, perturbation theory with a field and Allen–Feldman sums in our DFT code (101 atoms): 516 s on 16 vCPUs (AMD EPYC)."]}